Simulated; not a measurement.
{"formula": "RaFeO2Br", "space_group": "Cmcm", "property": "refractive index and optical absorption", "method": {"name": "r²SCAN+U by independent particles, moved to HSE06's gap, without excitons, local fields, phonons or spin–orbit coupling", "program": "dft", "known_error": "We have no test on magnets, and in our tests on 54 other crystals with direct gaps over 1.2 eV, it missed the refractive index measured below the gap by 3% on average."}, "notes": ["The onsets share the error of HSE06's gap. In our tests on 44 magnetic insulators of 3d metals, HSE06 missed the measured gap, mostly an edge of absorption, by 0.7 eV on average, and was usually too wide.", "The remaining notes are on the crystal's structure and ground state.", "Nearly all the compounds of Ra from which the hull is built are copies of like elements' compounds, so a missing competing phase is likelier than usual.", "In our tests on oxides, the gap in r²SCAN with a U missed measured ones by 0.5 eV on average, and was about as often too wide as too narrow.", "r²SCAN+U can choose the wrong magnetic order, or give one to a crystal that really has none."], "caution": "Some of these results are doubtful; see the notes after them.", "values": {"refractive_index_at_long_wavelengths": 1.88, "electronic_permittivity": 3.55, "refractive_index_at_589_nm": 1.95, "refractive_index_at_589_nm_by_polarisation": {"along a": 1.95, "along b": 1.86, "along c": 2.03}, "birefringence_at_long_wavelengths": 0.143, "birefringence_at_589_nm": 0.173, "abbe_number": null, "onset_of_direct_absorption_at_1_per_μm_eV": 3.2, "onset_above_band_gap_eV": 1.46, "onset_of_direct_absorption_at_10_per_μm_eV": 3.58, "direct_absorption_at_589_nm_per_μm": 0.13, "efficiency_of_an_ideal_solar_cell_0.5_μm_thick_by_direct_absorption_percent": 5.6}, "structure": {"cell": {"a": 6.34, "b": 13.094, "c": 5.658}, "sites": [["Ra", "4c", 0, 0.1154, 0.25], ["Fe", "4c", 0, 0.5121, 0.25], ["O", "8e", 0.2894, 0, 0], ["Br", "4c", 0, 0.7239, 0.25]], "relaxed_in": "r²SCAN+U (U = 2.5 eV on Fe)", "starting_structure": "a guess, made by putting other elements into a known structure and scaling its cell"}, "ground_state": {"method": "r²SCAN+U", "program": "dft", "energy_above_hull_meV_per_atom": 198, "magnetic_order": "antiferromagnetic", "kind_of_order_is_decided_in_this_method": false}, "notes_on_the_results": {"notes": ["Every transition is moved up by 0.99 eV, which makes the least direct gap 1.74 eV, as in HSE06. That is also its band gap.", "The transition across r²SCAN+U's least direct gap is forbidden or nearly so: its Kane energy 2|p|²/m is under 0.01 eV. No transition at that point up to 3.0 eV higher has a mean Kane energy of 1 eV.", "Direct absorption that is under 1 per μm, but can still matter in a thick piece, begins at the least direct gap of 1.74 eV.", "Some polarisation reaches 1 per μm at 2.91 eV, but from 2.95 to 3.18 eV none does, and only at 4.11 eV do they all. By axis, it is first reached at 4.10 eV along a, 2.91 eV along b and 3.19 eV along c. In between, the strongest absorption falls back to 0.16 per μm, at 3.12 eV.", "Up to 9 eV, the mean ε₂, smoothed by 0.1 eV, has peaks of 0.93 at 3.6 eV, 2.3 at 4.7 eV and 3.0 at 6.3 eV.", "Light of 589 nm lies above the direct gap, so the index there is the real part of a complex one, which we haven't tested and which can change fast with the wavelength. The mean index rises by 0.0485 from 656 to 486 nm, for an Abbe number of 19.5, which doesn't count, since the crystal absorbs at or near those wavelengths.", "Sunlight (AM1.5G) offers 21.4 mA/cm² above the band gap of 1.74 eV, of which a film 500 nm thick on a mirror, with no reflection at its front, absorbs 4.3. With only the radiative loss of a perfect absorber with that gap, a film's efficiency would be 5.6%. That is as uncertain as the absorption near the edge.", "The shift exceeds the gap that it corrects, so the strength of the absorption near the edge is uncertain. Where that absorption is strong, the index is uncertain too, even at long wavelengths. In a magnet one shift for all transitions is crude, and those within an ion's own shell, which colour many such crystals, are missing.", "A weaker band lies below the main absorption, and the onset at 1 per μm may be either's.", "The remaining notes are on the crystal's structure and ground state.", "The magnetic order is undecided, since the lowest states are too close to rank with confidence."]}, "run_times": {"this_property": ["HSE06 single point with band energies (20 atoms, 8 k-points, bands at 4 k-points, spin-polarised): 27 s on 32 vCPUs (Intel Xeon).", "r²SCAN+U single point with independent-particle optics, 2 runs (20 atoms, 80 k-points, spin-polarised): 43 s (1 k-point for the optics, 70 empty bands) and 58 min (127 empty bands, k·p interpolation between the k-points) on 16 vCPUs (Intel Xeon).", "Together these used 16 vCPU-hours."]}}